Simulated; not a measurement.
{"formula": "LiMoO2(AsO4)", "space_group": "Pna2_1", "property": "electric field gradients and quadrupole couplings", "method": {"name": "r²SCAN", "program": "dft", "known_error": "In our tests on 74 crystals, 83 quadrupole couplings of various elements lay typically 10% from the measured ones, and within 25% four times in five, though small ones can be far off."}, "notes": ["The gradients are for atoms at rest. Vzz is the tensor's principal value of largest size. A coupling is the size of eQVzz/h, for the isotope's tabulated quadrupole moment Q (Stone, IAEA, INDC(NDS)-0833, 2021). A site's number counts its element's sites in the structure's order.", "The remaining notes are on the crystal's structure and ground state.", "The gap in r²SCAN is typically 20 to 30% too narrow, by our tests."], "caution": "Some of these results are doubtful; see the notes after them.", "structure": {"cell": {"a": 9.387, "b": 4.915, "c": 8.906}, "sites": [["Li", "4a", 0.1218, 0.1035, 0], ["Mo", "4a", 0.1617, 0.1093, 0.3539], ["As", "4a", 0.0512, 0.4006, 0.6729], ["O", "4a", 0.0044, 0.7942, 0.3164], ["O", "4a", 0.0145, 0.2383, 0.5075], ["O", "4a", 0.0229, 0.2895, 0.179], ["O", "4a", 0.2334, 0.4438, 0.6798], ["O", "4a", 0.2458, 0.9049, 0.8556], ["O", "4a", 0.2503, 0.9203, 0.4827]], "relaxed_in": "r²SCAN", "starting_structure": "a measured one from the Crystallography Open Database"}, "values": {"sites": {"Li": {"Vzz_1e21_V_per_m2": -0.071, "asymmetry": 0.96, "isotope": "7Li", "quadrupole_coupling_size_MHz": 0.068, "highest_NQR_line_MHz": 0.039}, "Mo": {"Vzz_1e21_V_per_m2": 11.2, "asymmetry": 0.66, "isotope": "95Mo", "quadrupole_coupling_size_MHz": 5.96, "highest_NQR_line_MHz": 1.67}, "As": {"Vzz_1e21_V_per_m2": -5.14, "asymmetry": 0.92, "Vzz_axis": "at 17° to its shortest bond (to O)", "isotope": "75As", "quadrupole_coupling_size_MHz": 38.7, "highest_NQR_line_MHz": 21.9}, "O1": {"Vzz_1e21_V_per_m2": 14.2, "asymmetry": 0.35, "isotope": "17O", "quadrupole_coupling_size_MHz": 8.81, "highest_NQR_line_MHz": 2.58}, "O2": {"Vzz_1e21_V_per_m2": 13.7, "asymmetry": 0.37, "isotope": "17O", "quadrupole_coupling_size_MHz": 8.47, "highest_NQR_line_MHz": 2.48}, "O3": {"Vzz_1e21_V_per_m2": 14.3, "asymmetry": 0.27, "isotope": "17O", "quadrupole_coupling_size_MHz": 8.86, "highest_NQR_line_MHz": 2.62}, "O4": {"Vzz_1e21_V_per_m2": 13.4, "asymmetry": 0.45, "isotope": "17O", "quadrupole_coupling_size_MHz": 8.31, "highest_NQR_line_MHz": 2.41}, "O5": {"Vzz_1e21_V_per_m2": 6.91, "asymmetry": 0.28, "isotope": "17O", "quadrupole_coupling_size_MHz": 4.28, "highest_NQR_line_MHz": 1.26}, "O6": {"Vzz_1e21_V_per_m2": 6.03, "asymmetry": 0.05, "isotope": "17O", "quadrupole_coupling_size_MHz": 3.73, "highest_NQR_line_MHz": 1.12}}}, "ground_state": {"method": "r²SCAN", "program": "dft", "energy_above_hull_meV_per_atom": 18, "magnetic_order": "none"}, "notes_on_the_results": {"notes": ["By Löwdin's projections, As's p orbital along the axis of Vzz holds 0.65 electrons, and the two across it 0.65 each on average. These counts move charge from anions to cations, so they compare only between sites with like neighbours, and to about 0.03 electron. In our tests an imbalance of under 0.2 electron followed the gradient poorly.", "Where the asymmetry is near 1, Vzz's sign and axis say little."]}, "run_times": {"this_property": ["r²SCAN single point with electric field gradients (36 atoms, 90 k-points): 17 s on 16 vCPUs (AMD EPYC).", "r²SCAN single point (36 atoms, 90 k-points): 30 s on 16 vCPUs (AMD EPYC).", "Together these used 13 vCPU-minutes."]}}